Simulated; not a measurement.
{"formula": "La2ZnO2", "space_group": "I4/mmm", "property": "band gap", "method": {"name": "HSE06, without phonons or spin–orbit coupling", "program": "dft", "known_error": "In our tests HSE06 closed several narrow gaps, of up to 0.3 eV, and an optical one of 0.75 eV. A zero can also be false where the real crystal has a lower symmetry."}, "notes": ["The calculation keeps the crystal's symmetry, so it could miss a gap that needs orbitals or charges to order, or atoms to pair."], "structure": {"cell": {"a": 4.151, "c": 12.72}, "sites": [["La", "4e", 0, 0, 0.3431], ["Zn", "2a", 0, 0, 0], ["O", "4d", 0, 0.5, 0.25]], "relaxed_in": "r²SCAN", "starting_structure": "a calculated one from the Alexandria database"}, "values": {"band_gap_eV": 0.0}, "ground_state": {"method": "r²SCAN", "program": "dft", "energy_above_hull_meV_per_atom": 92, "band_gap_eV": 0.0, "magnetic_order": "none"}, "run_times": {"this_property": ["HSE06 single point with band energies (5 atoms, 147 k-points, bands at 4 k-points): 52 s on 16 vCPUs (AMD EPYC)."]}}